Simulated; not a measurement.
{"formula": "C15H8ClN2O3Re", "space_group": "C2/m", "property": "orbital make-up of the electronic states", "method": {"name": "r²SCAN+rVV10, with Löwdin's projections of the states", "program": "our DFT code", "known_error": "In our tests on 61 crystals, our DFT code and VASP agreed within 0.05 eV on a centre and 1 point on a share nine times in ten, but another choice of orbitals often changes a share by 10 to 60% of itself, and typically moves a centre by 0.1 eV, or by 0.3 for an early metal's d and 0.7 for a metal's p."}, "notes": ["Our DFT code projects the states on free atoms' orbitals, made orthogonal by Löwdin's method, and our own script averages over energy, so counts and shares are approximate.", "A shell's centre is the mean energy of the middle 80% of its filled states, over all its element's atoms, and its marks are the means around their 10% and 90% points. Its count includes its share of the bonds, so a formally empty shell has one too.", "Energies are from the valence-band top, and states are counted down to −12 eV. A shell may have gaps between its marks, so its centre is a mean and needn't be a level. Weight in a distant band can pull a mark far out, and the centre too.", "The shares of the highest filled and the lowest empty state are means over any states that are degenerate with them. Those within 0.3 eV can differ, since a flatter band nearby can outweigh that state.", "The rest of the states lies in shells that aren't named, such as most elements' outer s, or in no orbital, as between the atoms. Most metals' empty p shells aren't projected on, so their neighbours' counts and shares take in part of that weight.", "These states are calculated without spin–orbit coupling, which would split Re 5d.", "The remaining notes are on the crystal's structure and ground state.", "In a crystal of molecules, the gap in r²SCAN+rVV10 was typically 35 to 45% narrower than by G₀W₀ in our tests."], "caution": "Some of these results are doubtful; see the notes after them.", "values": {"filled_shells": {"N 2p": {"electrons_per_atom": 3.6, "centre_eV": -5.43, "lower_mark_eV": -10.4, "upper_mark_eV": -2.3}, "H 1s": {"electrons_per_atom": 0.7, "centre_eV": -6.15, "lower_mark_eV": -10.1, "upper_mark_eV": -3.5}, "Re 5d": {"electrons_per_atom": 5.7, "centre_eV": -2.27, "lower_mark_eV": -7.2, "upper_mark_eV": -0.1}, "C 2p": {"electrons_per_atom": 2.6, "centre_eV": -5.3, "lower_mark_eV": -9.5, "upper_mark_eV": -1.6}, "O 2p": {"electrons_per_atom": 4.5, "centre_eV": -5.77, "lower_mark_eV": -8.5, "upper_mark_eV": -2.3}, "Cl 3p": {"electrons_per_atom": 5.6, "centre_eV": -1.53, "lower_mark_eV": -2.5, "upper_mark_eV": -0.1}}, "shares_within_0.3_eV_of_the_valence_band_top_percent": {"Re 5d": 42, "Cl 3p": 25, "O 2p": 17, "C 2p": 14, "N 2p": 1, "the rest": 2}, "shares_within_0.3_eV_of_the_conduction_band_bottom_percent": {"C 2p": 73, "N 2p": 21, "O 2p": 1, "Cl 3p": 1, "the rest": 3}, "shares_of_the_highest_filled_state_percent": {"Re 5d": 40, "Cl 3p": 21, "C 2p": 19, "O 2p": 16, "N 2p": 2, "the rest": 1}, "shares_of_the_lowest_empty_state_percent": {"C 2p": 69, "N 2p": 24, "O 2p": 2, "Cl 3p": 1, "Re 5d": 1, "the rest": 4}}, "structure": {"cell": {"a": 15.316, "b": 11.669, "c": 7.852, "beta": 105.77}, "sites": [["N", "8j", 0.2264, 0.1145, 0.2041], ["H", "8j", 0.0111, 0.1053, 0.2997], ["H", "8j", 0.0502, 0.29, 0.8543], ["H", "8j", 0.1611, 0.3861, 0.1091], ["H", "8j", 0.2275, 0.2307, 0.6765], ["Re", "4i", 0.3207, 0, 0.3825], ["C", "4i", 0.4038, 0, 0.2427], ["C", "8j", 0.0377, 0.0583, 0.8023], ["C", "8j", 0.1005, 0.121, 0.9379], ["C", "8j", 0.0997, 0.2412, 0.9517], ["C", "8j", 0.1095, 0.3816, 0.476], ["C", "8j", 0.1607, 0.2941, 0.091], ["C", "8j", 0.1649, 0.0609, 0.0699], ["C", "8j", 0.2236, 0.2283, 0.2143], ["O", "4i", 0.4561, 0, 0.1596], ["O", "8j", 0.0692, 0.3054, 0.3981], ["Cl", "4i", 0.205, 0, 0.5527]], "relaxed_in": "r²SCAN+rVV10", "starting_structure": "a measured one from the Crystallography Open Database"}, "ground_state": {"method": "r²SCAN+rVV10", "program": "our DFT code", "energy_above_hull_meV_per_atom": 207, "magnetic_order": "none"}, "notes_on_the_results": {"notes": ["What a shell has below the lowest energy that is counted, as in the 2s bands of N, O and F, is left out, so its count can be short. That limit may run through a band here, so the marks and centres of N 2p and H 1s may depend on it.", "The remaining notes are on the crystal's structure and ground state.", "Its volume ends 6% smaller than in the measured structure from which it began. The calculation leaves out thermal and zero-point expansion."]}, "run_times": {"this_property": ["Our DFT code, r²SCAN+rVV10 single point with density of states (60 atoms, 36 k-points, 288-point k-mesh for the density of states): 93 s on 16 vCPUs (AMD EPYC)."]}}